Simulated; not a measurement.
{"material": "amorphous Sb₂₈As₁₄Ge₅Se₅₃", "family": "selector and phase-change alloys", "design": {"base": "Se", "second": "Sb", "second_percent": 28, "third": "As", "third_percent": 14, "fourth": "Ge", "fourth_percent": 5}, "nominal_atomic_percent": {"As": 14.0, "Ge": 5.0, "Sb": 28.0, "Se": 53.0}, "method": "One cell of this glass, which learned potentials quenched from the melt and DFT then relaxed. One cell's values scatter about the glass's. The melts were cooled under a load, which was chosen to bring six trial glasses near their measured densities. So fast a quench leaves more disorder than a real glass has, and the composition may really crystallise or unmix. VASP then calculated the cells in r²SCAN+rVV10 at one k-point, without spin. A cell counts as relaxed if no force is over 0.15 eV/Å. A learned potential proposes how the ions follow a strain or a field, and directions in which it slides are pinned. That can leave one cell's modulus a fifth too high. The moduli are Voigt's averages, an upper bound. Neighbours are counted within 0.4 Å of the sum of their covalent radii but not across four-membered rings, and their means are over the atoms. The mean bond length averages each kind of bond's median. The formation energy is from the elements' crystals and molecules, whose runs had their own cutoff and k-meshes, with no correction. The electrons' responses are plain r²SCAN's. The spectrum is of independent electrons on a finer mesh, with the empty bands raised by HSE06's shift. Tauc's line is fitted where α is 100,000 to 400,000 per cm. The index is at 1550 nm, from that spectrum alone. The index leaves out the defects' absorption, below the Tauc gap or under 0.25 eV in r²SCAN. A nearly gapless cell's index can be a fifth from the others'.", "check_against_measurements": {"summary": "Against measurements on chalcogenide films and glasses, this method's mean error, and its root-mean-square error in a change, were: density 3% low and 4% (32 cases, and 1 with no value); Young's modulus 14% low and 20% (32 cases); index 7% high and 11% (18 cases); dielectric constant κ 4% high and 24% (8 cases, and 2 with no value); Tauc gap 22% low and 29% (27 cases). Over amorphous materials of all sorts, they were 1% high and 2% for 50 bond lengths, and 1% high and 13% for 53 coordination numbers. Between like materials the Tauc gap did no better than predicting no change. There were too few cases to judge dielectric constant κ. No formation energy or thermal conductivity was compared.", "properties": {"density": {"bar": "met", "least_change_taken_as_resolved": "10%"}, "Young's modulus": {"bar": "missed, with an error in a change of 20%, against a bar of 13% and 44% for predicting no change", "least_change_taken_as_resolved": "22%"}, "refractive index": {"bar": "missed, with an error in a change of 11%, against a bar of 3.5% and 22% for predicting no change", "least_change_taken_as_resolved": "13%"}, "mean bond length": {"bar": "missed, with an error in a change of 2.7% among films, against a bar of 2% and 22% for predicting no change", "least_change_taken_as_resolved": "4%"}, "mean coordination number": {"bar": "missed, with an error in a change of 13% (15% among films), against a bar of 10% and 69% for predicting no change", "least_change_taken_as_resolved": "17%"}}, "failed": {"Tauc gap, between like materials": "an error in a change of 29%, against a bar of 9% and 24% for predicting no change"}}, "atoms_in_the_cell": {"As": 14, "Ge": 5, "Sb": 28, "Se": 53}, "density_g_per_cm3": 5.055, "youngs_modulus_gpa": 19.969, "mean_coordination": 2.58, "mean_bond_length_angstrom": 2.575, "formation_energy_ev_per_atom": -0.14, "static_dielectric_constant": 19.435, "refractive_index": 3.253, "tauc_gap_ev": 1.306, "bulk_modulus_gpa": 17.673, "shear_modulus_gpa": 7.612, "electronic_dielectric_constant": 9.828, "hse06_gap_between_levels_at_gamma_ev": 1.548, "failures": [], "structure_from_the_learned_potential": {"cubic_cell_side_angstrom": 14.313, "positions_angstrom": {"As": [[12.863, 2.283, 11.251], [6.475, 9.519, 2.25], [9.62, 13.63, 5.493], [6.136, 9.004, 14.08], [8.964, 2.475, 4.165], [11.287, 0.224, 7.051], [10.495, 9.045, 9.87], [8.571, 8.633, 11.29], [10.082, 7.26, 8.207], [12.361, 7.869, 11.009], [13.287, 14.153, 5.573], [0.431, 3.789, 4.454], [1.315, 2.084, 2.885], [9.725, 11.42, 6.642]], "Ge": [[4.446, 14.012, 6.377], [11.947, 7.653, 4.699], [7.524, 13.956, 6.744], [1.011, 3.58, 0.964], [12.174, 11.017, 6.847]], "Sb": [[7.561, 6.583, 8.832], [6.285, 4.716, 11.509], [0.431, 3.673, 8.472], [11.65, 2.789, 3.844], [9.008, 3.01, 0.079], [2.714, 5.117, 5.092], [11.449, 12.765, 11.743], [4.73, 12.91, 10.353], [7.005, 10.274, 9.704], [1.294, 11.279, 8.475], [2.35, 9.059, 11.698], [5.501, 5.559, 0.95], [2.915, 5.305, 13.053], [11.169, 9.142, 0.02], [8.734, 5.181, 3.888], [9.696, 3.572, 9.0], [9.301, 12.042, 9.263], [2.953, 7.342, 8.301], [13.655, 1.175, 13.581], [9.811, 13.387, 14.094], [10.272, 11.087, 3.295], [3.089, 11.045, 0.701], [1.258, 9.048, 4.082], [13.663, 6.607, 14.075], [4.458, 2.975, 8.141], [5.227, 8.277, 5.458], [5.842, 14.042, 13.681], [4.348, 14.28, 2.808]], "Se": [[5.061, 6.118, 6.894], [8.08, 0.521, 12.573], [13.788, 13.076, 12.823], [7.913, 11.467, 2.204], [7.458, 6.977, 0.035], [1.066, 6.419, 6.573], [8.845, 4.794, 11.253], [4.562, 10.88, 2.855], [9.773, 5.077, 1.498], [13.764, 7.396, 3.178], [0.217, 1.381, 9.752], [1.42, 2.526, 6.308], [3.669, 2.533, 2.926], [3.378, 0.484, 8.381], [11.019, 0.87, 10.795], [6.261, 3.376, 13.858], [2.781, 13.565, 4.803], [2.579, 13.71, 1.074], [13.063, 4.17, 0.509], [1.998, 5.752, 1.154], [8.12, 1.606, 2.109], [13.416, 11.797, 5.009], [6.107, 1.328, 5.763], [3.316, 7.396, 3.635], [5.932, 12.152, 6.592], [11.321, 5.524, 5.346], [0.806, 6.304, 11.84], [2.269, 11.924, 10.838], [11.367, 6.465, 12.684], [9.06, 10.184, 13.096], [6.063, 4.975, 3.343], [0.791, 8.893, 9.41], [12.766, 8.703, 6.74], [10.015, 8.504, 3.542], [8.068, 4.568, 7.235], [2.119, 2.831, 13.303], [7.887, 14.27, 9.054], [3.528, 9.549, 6.91], [11.496, 5.465, 9.051], [2.76, 4.265, 9.646], [12.332, 0.274, 3.437], [12.985, 9.699, 12.527], [11.82, 11.412, 1.213], [11.297, 1.133, 0.481], [3.894, 8.283, 0.103], [0.921, 10.059, 1.694], [7.446, 8.909, 7.484], [4.154, 0.567, 11.921], [4.487, 8.246, 10.68], [13.097, 11.965, 8.848], [11.62, 2.537, 6.521], [5.788, 11.712, 12.526], [6.273, 2.643, 9.959]]}}, "structure_relaxed_by_dft": {"cubic_cell_side_angstrom": 14.356, "positions_angstrom": {"As": [[12.95, 2.29, 11.285], [6.448, 9.56, 2.14], [9.646, 13.663, 5.487], [6.043, 8.957, 14.03], [9.076, 2.491, 4.202], [11.307, 0.236, 7.068], [10.556, 9.018, 9.806], [8.619, 8.619, 11.237], [10.119, 7.16, 8.207], [12.401, 7.86, 11.002], [13.329, 14.203, 5.637], [0.414, 3.858, 4.475], [1.231, 2.134, 2.855], [9.741, 11.458, 6.659]], "Ge": [[4.48, 14.109, 6.427], [11.869, 7.721, 4.696], [7.576, 14.031, 6.755], [1.008, 3.664, 0.949], [12.191, 11.07, 6.851]], "Sb": [[7.583, 6.541, 8.892], [6.28, 4.667, 11.596], [0.463, 3.724, 8.436], [11.736, 2.811, 3.821], [9.123, 3.028, 0.146], [2.716, 5.171, 5.085], [11.536, 12.769, 11.906], [4.707, 12.99, 10.343], [7.072, 10.276, 9.644], [1.27, 11.295, 8.452], [2.316, 9.111, 11.778], [5.53, 5.462, 0.996], [3.035, 5.523, 13.21], [11.053, 9.114, 14.301], [8.785, 5.2, 3.952], [9.676, 3.505, 9.111], [9.359, 12.084, 9.274], [2.999, 7.363, 8.34], [13.808, 1.194, 13.607], [9.964, 13.477, 14.261], [10.233, 11.112, 3.208], [3.062, 11.169, 0.722], [1.239, 9.099, 4.064], [13.709, 6.709, 14.142], [4.506, 3.039, 8.194], [5.256, 8.322, 5.509], [6.016, 13.768, 13.724], [4.258, 14.324, 2.803]], "Se": [[5.074, 6.159, 6.914], [8.181, 0.397, 12.645], [13.885, 13.105, 12.925], [7.943, 11.447, 1.893], [7.416, 6.982, 0.061], [1.08, 6.503, 6.578], [8.837, 4.851, 11.285], [4.564, 10.917, 2.852], [9.834, 5.108, 1.557], [13.686, 7.558, 3.155], [0.265, 1.444, 9.757], [1.474, 2.576, 6.295], [3.612, 2.525, 2.893], [3.365, 0.582, 8.397], [11.143, 0.818, 10.856], [6.382, 3.336, 13.973], [2.81, 13.608, 4.87], [2.246, 13.652, 1.37], [13.109, 4.237, 0.42], [1.96, 5.843, 1.226], [8.164, 1.651, 2.168], [13.42, 11.84, 4.997], [6.153, 1.368, 5.78], [3.319, 7.456, 3.68], [5.965, 12.237, 6.662], [11.378, 5.548, 5.335], [0.928, 6.511, 11.941], [2.222, 12.098, 10.754], [11.398, 6.49, 12.7], [9.006, 10.217, 13.025], [6.101, 4.964, 3.388], [0.806, 8.93, 9.424], [12.692, 8.726, 6.737], [9.896, 8.536, 3.577], [8.043, 4.482, 7.33], [2.14, 3.01, 13.322], [7.976, 14.317, 9.075], [3.595, 9.612, 6.987], [11.506, 5.363, 9.111], [2.785, 4.351, 9.641], [12.453, 0.281, 3.465], [12.928, 9.704, 12.538], [11.866, 11.328, 1.195], [11.471, 1.18, 0.525], [3.802, 8.274, 0.124], [0.95, 9.965, 1.607], [7.592, 8.856, 7.462], [4.201, 0.405, 12.172], [4.447, 8.254, 10.795], [13.104, 12.008, 8.857], [11.687, 2.549, 6.499], [5.883, 11.581, 12.312], [6.203, 2.568, 10.107]]}}, "run_times": ["melt and quench on a learned NEP in LAMMPS, and an anneal on PET-MAD-S 1.6, 6 runs (100 atoms): 874 to 1,175 s each on 4 vCPUs (AMD EPYC).", "r²SCAN+rVV10 relaxation in VASP, 6 runs (100 atoms): 441 to 1,930 s each on 16 vCPUs (AMD EPYC).", "r²SCAN response to a field in VASP, 4 runs (100 atoms): 1,146 to 3,400 s each on 16 vCPUs (AMD EPYC, Intel Xeon).", "r²SCAN+rVV10 force constants in VASP, 4 runs (100 atoms): 592 to 927 s each on 16 vCPUs (AMD EPYC).", "r²SCAN+rVV10 elastic constants in VASP, 6 runs (100 atoms): 591 to 1,546 s each on 16 vCPUs (AMD EPYC).", "HSE06 levels in VASP, 4 runs (100 atoms): 202 to 515 s each on 16 vCPUs (AMD EPYC, Intel Xeon).", "r²SCAN optical spectrum in VASP, 4 runs (100 atoms): 394 to 771 s each on 16 vCPUs (AMD EPYC, Intel Xeon)."]}